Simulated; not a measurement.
{"formula": "Na2Mn2SnS6", "space_group": "C2/m", "property": "band gap", "method": {"name": "HSE06, without phonons or spin–orbit coupling, but for the values that name the coupling", "program": "dft", "known_error": "In our tests on 44 magnetic insulators of 3d metals, HSE06 missed the measured gap, mostly an edge of absorption, by 0.7 eV on average, and was usually too wide."}, "notes": ["Whether the gap is direct is judged in the zone of the magnetic cell, which is twice as large as the crystal's primitive cell and folds its bands.", "That is with the moments along c, and is only an estimate, since a magnet's band edges may be other states in the two methods.", "The remaining notes are on the crystal's structure and ground state.", "r²SCAN can choose the wrong magnetic order, or give one to a crystal that really has none."], "values": {"band_gap_eV": 1.82, "gap_type": "indirect", "least_direct_gap_eV": 1.86, "band_gap_with_spin_orbit_eV": 1.82}, "structure": {"cell": {"a": 6.578, "b": 10.52, "c": 7.125, "beta": 108.86}, "sites": [["Na", "4g", 0, 0.1719, 0], ["Mn", "4h", 0, 0.3347, 0.5], ["Sn", "2c", 0, 0, 0.5], ["S", "4i", 0.2828, 0, 0.3049], ["S", "8j", 0.2127, 0.1767, 0.7089]], "relaxed_in": "r²SCAN", "starting_structure": "a calculated one from the Alexandria database"}, "ground_state": {"method": "r²SCAN", "program": "dft", "energy_above_hull_meV_per_atom": 12, "band_gap_eV": 1.05, "band_gap_with_spin_orbit_eV": 1.05, "magnetic_order": "antiferromagnetic"}, "notes_on_the_results": {"notes": ["Spin–orbit coupling doesn't change the gap in r²SCAN on this structure, and so is taken not to change HSE06's."]}, "run_times": {"this_property": ["HSE06 single point with band energies (22 atoms, 24 k-points, bands at 5 k-points, spin-polarised): 88 s on 16 vCPUs (Intel Xeon)."]}}